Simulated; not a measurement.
{"material": "amorphous Si₃₆N₂₈C₂₀H₁₆ at 2.019 g/cm³", "nominal_atomic_percent": {"C": 20.0, "H": 16.0, "N": 28.0, "Si": 36.0}, "how_its_cells_were_made": "Learned potentials (NEPs) cooled 6 melts of about 114 atoms (starting temperature 3300 to 3800 K) at 7.2 to 30 K/ps, at the stated density. Of several coolings of each, the amorphous one of lowest energy was annealed by the learned potential PET-MAD. The amorphous ones were 6 from the NEP fitted to PBEsol. VASP, in r²SCAN+rVV10 without spin, then relaxed each glass's atoms at 0 K. Springs hindered gas molecules from forming while it was hot. The density is an input. So fast a quench leaves far more dangling bonds than a real film has, and the composition may really crystallise or unmix.", "cell": "Number 4 of 6. One cell's values scatter about the glass's.", "atoms_in_the_cell": {"C": 23, "H": 19, "N": 31, "Si": 41}, "structure": {"method": "A learned potential's quench, last relaxed in r²SCAN+rVV10 by our DFT code.", "cubic_cell_side_angstrom": 11.566, "positions_angstrom": {"C": [[8.2, 7.73, 7.15], [4.02, 11.06, 7.7], [4.83, 9.62, 1.82], [6.51, 0.45, 1.28], [3.38, 6.71, 5.6], [2.48, 9.88, 10.49], [2.2, 5.08, 9.56], [5.35, 10.17, 10.32], [4.67, 5.18, 0.04], [8.98, 5.31, 1.11], [7.74, 6.25, 7.15], [3.95, 2.95, 2.49], [7.2, 10.42, 7.6], [8.01, 9.38, 1.8], [7.53, 5.17, 1.66], [1.26, 1.33, 1.94], [6.51, 7.66, 0.3], [10.51, 9.29, 3.85], [1.17, 4.5, 2.88], [2.98, 8.43, 8.23], [5.4, 11.29, 5.29], [9.09, 6.57, 3.64], [7.51, 5.4, 10.18]], "H": [[8.91, 7.86, 7.98], [8.57, 5.54, 7.24], [0.65, 1.51, 10.35], [9.35, 0.9, 8.89], [0.18, 1.43, 1.74], [7.13, 0.6, 9.69], [6.75, 5.12, 4.35], [7.18, 6.0, 6.25], [7.28, 4.13, 1.89], [1.93, 5.26, 8.51], [2.72, 10.03, 11.55], [3.14, 5.66, 5.42], [2.23, 4.0, 9.73], [6.45, 1.43, 0.77], [4.43, 3.45, 3.34], [7.51, 4.3, 10.06], [4.98, 10.32, 2.65], [10.56, 2.78, 0.71], [0.44, 0.86, 4.81]], "N": [[3.05, 10.8, 6.6], [11.12, 9.94, 10.84], [9.45, 7.64, 10.9], [5.4, 8.06, 6.45], [5.97, 0.62, 2.68], [10.88, 5.15, 10.92], [8.1, 10.83, 4.55], [9.99, 0.15, 9.11], [3.74, 0.47, 0.9], [3.22, 0.15, 3.62], [0.59, 11.49, 4.45], [10.23, 10.69, 6.39], [1.07, 9.01, 5.86], [3.57, 9.0, 4.32], [11.36, 4.9, 2.25], [2.57, 2.98, 0.32], [8.26, 9.93, 10.46], [0.75, 7.49, 10.32], [11.08, 7.77, 1.44], [3.32, 7.2, 2.18], [1.32, 0.77, 10.55], [6.12, 7.49, 3.51], [0.78, 10.46, 8.33], [6.31, 7.9, 9.07], [1.64, 9.76, 2.45], [3.79, 7.42, 10.65], [1.85, 6.02, 0.65], [8.7, 8.47, 5.96], [1.12, 7.36, 3.59], [9.37, 0.48, 0.28], [4.84, 5.89, 8.39]], "Si": [[0.96, 10.72, 10.13], [7.34, 6.09, 3.38], [10.52, 4.24, 0.87], [5.46, 8.3, 10.51], [11.05, 8.23, 11.28], [1.79, 6.14, 2.41], [3.73, 10.8, 4.97], [6.63, 8.62, 7.54], [9.25, 5.92, 10.95], [9.69, 10.94, 10.69], [6.47, 5.76, 0.2], [1.61, 11.48, 3.03], [2.25, 1.3, 0.36], [11.43, 10.14, 5.16], [4.4, 3.25, 0.47], [8.16, 8.6, 0.05], [7.04, 10.69, 9.55], [3.26, 8.91, 2.52], [3.97, 5.65, 9.88], [2.11, 3.13, 2.09], [10.84, 10.97, 7.9], [4.21, 1.13, 2.53], [9.05, 10.28, 3.11], [4.87, 7.73, 4.8], [2.3, 8.17, 9.92], [4.09, 7.19, 7.3], [0.93, 5.8, 10.77], [5.63, 11.19, 7.01], [6.61, 6.19, 8.71], [6.59, 11.5, 4.1], [3.84, 10.13, 9.22], [2.09, 7.91, 4.91], [6.32, 8.5, 2.01], [0.3, 8.62, 2.7], [1.94, 9.63, 7.24], [5.06, 10.96, 0.5], [8.28, 11.41, 1.33], [10.2, 6.26, 2.23], [3.5, 6.48, 0.63], [8.51, 10.21, 6.15], [9.5, 7.92, 4.57]]}}, "density": {"method": "It's an input.", "g_per_cm3": 2.02}, "pressure": {"method": "The static pressure at that density, in r²SCAN+rVV10 by our DFT code.", "known_error": "It was within 1.5 GPa of VASP's in 19 films. It depends on the quench, and isn't a prediction of a deposited film's stress.", "gpa": -2.9}, "thermal_conductivity": {"method": "Calculated by the harmonic theory of Allen and Feldman, in r²SCAN+rVV10 without spin, by our plane-wave PAW DFT code. That relaxed the cell's atoms again at its volume, to 0.003 eV/Å, and found its force constants by perturbation theory, at 500 eV and the k-point (¼, ¼, ¼). They were interpolated to 4×4×4 wavevectors, with the long-ranged forces of the Born charges. A mode's diffusivity sums its couplings to the others by the heat flux, and we gave that sum's delta function a Gaussian's standard deviation of 1.8 meV, which is four spacings of the lower half of the modes. The modes have Bose–Einstein statistics, and the structure is frozen at every temperature. Anharmonicity, the long free paths of sound waves, any electrons' heat and a film's interfaces are left out.", "known_error": "It failed its check, and can read far too low. For 17 films of silicon nitride, silicon and carbon at room temperature, it gave a median 0.7 of the measured value, and 0.4 to 1.0 for eight in ten. It told them apart no better than one constant does. Hydrogenated silicon came out at a third of the measured value, and a bulk diamond-like carbon at under a tenth. Three carbon films read 0.8 to 1.5 at room temperature, and 0.4 to 0.9 at 100 K.", "cautions": ["Some of these results are doubtful; see the notes after them."], "at_300_k_w_per_m_k": 0.749, "along_x_y_and_z_at_300_k_w_per_m_k": [1.01, 0.313, 0.927], "by_temperature_w_per_m_k": {"100 K": 0.314, "150 K": 0.473, "200 K": 0.593, "250 K": 0.682, "300 K": 0.749, "400 K": 0.839, "500 K": 0.892, "600 K": 0.925}, "notes_on_the_results": {"cautions": ["In this cell, halving or doubling the Gaussian changes the value at 100 K by 18%."]}}, "dielectric_response": {"method": "Perturbation theory in r²SCAN+rVV10 by our DFT code, on a shifted 2×2×2 mesh, with the ions' part from the harmonic modes at Γ. One soft mode can dominate that part in a cell.", "known_error": "These weren't checked against measurements, and defect levels in a quenched cell's gap can inflate them. In 16 cells the electronic constant was a median 7% above that of a method in VASP, and the static one 11%.", "electronic_dielectric_constant": 4.02, "static_dielectric_constant": 6.07, "mean_born_charges_e": {"C": -1.57, "H": 0.03, "N": -2.26, "Si": 2.58}}, "notes_on_the_results": {"remarks": ["The cells that count have small voids, as 3% of their volume lies over 2.5 Å from any atom."]}, "run_times": ["r²SCAN+rVV10 relaxation, perturbation theory with a field and Allen–Feldman sums in our DFT code (114 atoms): 854 s on 16 vCPUs (AMD EPYC)."]}